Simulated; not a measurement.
{"formula": "Ag3In2GaSe6", "space_group": "C2", "property": "band gap under pressure", "method": {"name": "r²SCAN+rVV10, from cells of slightly less and more volume with the shape and atoms relaxed, at 0 K", "program": "dft", "known_error": "In our tests of r²SCAN on nine mostly stiff crystals without moments, the gap's dE/d ln V was on average 1.0 eV from the measured one and its dE/dP 7 meV per GPa, though a soft crystal's error per GPa can be many times that."}, "notes": ["The remaining notes are on the crystal's structure and ground state.", "r²SCAN+rVV10 puts Cu's and Ag's filled d levels too high, so such a compound's gap is typically 0.6 to 1.1 eV too narrow, and can close."], "structure": {"cell": {"a": 8.586, "b": 11.496, "c": 13.589, "beta": 108.41}, "sites": [["Ag", "2a", 0, 0, 0], ["Ag", "2b", 0, 0.2489, 0.5], ["Ag", "4c", 0.1601, 0.4937, 0.3293], ["Ag", "4c", 0.1684, 0.7439, 0.8438], ["In", "2a", 0, 0.4964, 0], ["In", "2b", 0, 0.7429, 0.5], ["In", "4c", 0.1592, 0.9952, 0.3285], ["Ga", "4c", 0.1662, 0.2471, 0.8321], ["Se", "4c", 0.0678, 0.1306, 0.1672], ["Se", "4c", 0.0849, 0.8653, 0.6687], ["Se", "4c", 0.0949, 0.3652, 0.677], ["Se", "4c", 0.1, 0.6273, 0.1642], ["Se", "4c", 0.2417, 0.3685, 0.9851], ["Se", "4c", 0.2496, 0.6159, 0.5017]], "relaxed_in": "r²SCAN+rVV10", "starting_structure": "a guess, made by putting other elements into another crystal's structure, and relaxing or resizing it with learned potentials"}, "values": {"gap_slope_with_pressure_meV_per_GPa": 30.5, "gap_slope_with_log_volume_eV": -1.7, "least_direct_gap_slope_with_log_volume_eV": -1.7, "hydrostatic_bulk_modulus_GPa": 55.8}, "ground_state": {"method": "r²SCAN+rVV10", "program": "dft", "energy_above_hull_meV_per_atom": 2, "band_gap_eV": 0.51, "magnetic_order": "none"}, "notes_on_the_results": {"notes": ["With 2% less and more volume (steps of 0.02 in ln V), and the shape and atoms relaxed, the pressure changes by +1.17 and −1.07 GPa, which is a bulk modulus of 55.8 GPa. Each 1% of volume changes a by 0.29%, b by 0.43% and c by 0.28%, and the angles too.", "The r²SCAN+rVV10 gap changes by +35 meV when squeezed and by −33 meV when stretched, so dE/d ln V is −1.70 eV and dE/dP is 30.5 meV per GPa.", "The gap stays direct, so the least direct gap has nearly the same slope."]}, "run_times": {"this_property": ["r²SCAN+rVV10 relaxation in a fixed cell, 9 runs (24 atoms, 72 k-points): from 47 s (1 step) to 1.8 min (4 steps) on 16 vCPUs (AMD EPYC), summing to 12 min.", "r²SCAN+rVV10 single point with band energies, 3 runs (24 atoms, 45 k-points): from 41 s (bands at 45 k-points) to 47 s (bands at 50 k-points) on 16 vCPUs (AMD EPYC), summing to 2.1 min.", "Together these used 3.7 vCPU-hours."]}}